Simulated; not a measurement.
{"formula": "Pd(IO3)2", "space_group": "Pbca", "property": "point defect", "of": {"defect": "F on O's site", "site": ["O", "8c", 0.2429, 0.7216, 0.2853]}, "method": {"name": "HSE06 supercell at one k-point, with the atoms held where r²SCAN+rVV10 left them after a search in PBEsol, and corrected for its size", "program": "VASP 6.6.1, with our DFT code for the band gap and the permittivities, and pydefect 0.10.1 for the correction"}, "notes": ["Charges from +1 to −1 were calculated, in a supercell of 144 atoms whose images lie 11.9 Å apart. There, at one mean-value k-point, away from Γ, VASP relaxed 13 defect structures with PBEsol, and then, with r²SCAN+rVV10, the best at each charge that the defect held. A relaxation stops, often at its first step in the second functional, once it is predicted to gain under 4 meV more in the first or 8 meV in the second, and that gain is counted. One that runs out of steps may have up to 50 meV left. The size correction (after Kumagai and Oba) uses a static permittivity of 8.5 to 9.7 by axis. Of three sites it is on the one that is lowest at a charge of +1, by 0.01 and 0.14 eV in PBEsol. Its other charges were started only there, and on another site its levels may differ.", "Only the nearest neighbours are listed, so longer bonds may be left out.", "The remaining notes are on the crystal's structure and ground state.", "In our tests on compounds of Rh, Ir, Pd, Pt or Au with oxygen or a halogen, the gap in r²SCAN+rVV10 was typically 30 to 50% narrower than HSE06's, which may itself be too wide."], "caution": "Some of these results are doubtful; see the notes after them.", "structure": {"cell": {"a": 5.858, "b": 5.947, "c": 14.876}, "sites": [["Pd", "4a", 0, 0, 0], ["I", "8c", 0.0355, 0.076, 0.3482], ["O", "8c", 0.1178, 0.6764, 0.6054], ["O", "8c", 0.1849, -0.0138, 0.4495], ["O", "8c", 0.2429, 0.7216, 0.2853]], "relaxed_in": "r²SCAN+rVV10", "starting_structure": "a measured one from the Crystallography Open Database"}, "values": {"host_band_gap_eV": 2.85, "stable_charges": [1, 0, -1], "transition_levels": [{"charges": "+1/0", "above_valence_band_eV": 1.34, "below_conduction_band_eV": 1.51}, {"charges": "0/-1", "above_valence_band_eV": 1.56, "below_conduction_band_eV": 1.29}]}, "ground_state": {"method": "r²SCAN+rVV10", "program": "our DFT code", "energy_above_hull_meV_per_atom": 7, "magnetic_order": "none"}, "notes_on_the_results": {"notes": ["VASP then ran HSE06 on three of the defect's structures and on the perfect cell, with the atoms held. Those are the states that were stable in r²SCAN or might become so, and the hybrid hasn't tested any other charge. The valence-band top is the perfect cell's highest level, moved by r²SCAN's step from its k-point to the true top, and the gap of 2.9 eV is HSE06's by our DFT code. These values leave out spin–orbit coupling, which narrows the ground state's gap by 0.04 eV.", "As the Fermi level rises through the gap, the defect's charge goes from +1 to 0, then −1. (+1/0) lies 1.34 eV above the valence-band top and 1.51 eV below the conduction-band bottom. (0/−1) lies 1.56 eV above the valence-band top and 1.29 eV below the conduction-band bottom.", "Counting from the valence-band top, the study from r²SCAN+rVV10's energies, in the same gap, has (+1/0) at 1.28 eV; (0/−1) at 1.60 eV.", "At a charge of +1, it has 1 I at 1.99 Å, where O had 1 I at 1.82 Å. At a charge of 0, with one unpaired electron and 64% of the atoms' spin on one I and one O, it has 3 I at 2.32 to 2.64 Å and 2 O at 2.61 to 2.73 Å, where O had 1 I at 1.82 Å, and lies 0.7 Å off the site. At a charge of −1, it has 2 I at 2.19 to 2.36 Å and 2 O at 2.58 to 2.61 Å, where O had 1 I at 1.82 Å (of which 1 I is now 2.85 Å away), and lies 1.0 Å off the site.", "The charge 0 is stable by only 0.11 eV, which is within this method's error, so it may not be stable at all. In such a compound of Pd, HSE06's gap may be too wide as well as too narrow, and the levels' depths err with it."], "on_the_method": {"known_error": "Twenty donors' levels were 0.13 eV from measured ones on average, but the eight deeper than 0.1 eV were 0.3 off and the worst 1.2."}}, "run_times": {"this_property": ["Our DFT code, r²SCAN single point (36 atoms, 18 k-points): 19 s on 4 vCPUs (AMD EPYC).", "Our DFT code, r²SCAN single point (36 atoms, 80 k-points): 33 s on 16 vCPUs (Intel Xeon).", "Our DFT code, r²SCAN single point with band energies, 3 runs (36 atoms, 18 k-points): from 10 s (bands at 10 k-points) to 27 s (bands at 50 k-points) on 16 vCPUs, summing to 51 s.", "Our DFT code, HSE06 single point with band energies (36 atoms, 36 k-points, bands at 4 k-points): 7.5 min on 32 vCPUs (Intel Xeon).", "Our DFT code, r²SCAN single point with band energies (36 atoms, 36 k-points, bands at 4 k-points): 29 s on 16 vCPUs (Intel Xeon).", "Our DFT code, r²SCAN DFPT Γ-point phonons, permittivity and Born charges with their ground state (36 atoms, 32 k-points, further k-points of its own for the field's response): 3.0 min on 16 vCPUs (AMD EPYC).", "pydefect, finite-size charge corrections, 14 runs: 2 to 4 s each on 4 vCPUs, summing to 41 s.", "Its runs, timed or not, include those on the perfect crystal, and the semilocal search for the defect's structures."]}}